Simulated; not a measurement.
{"formula": "Co2MnSi", "space_group": "Fm-3m", "property": "relaxed structure and ground state", "method": {"name": "BEEF-vdW", "program": "VASP 6.6.1", "in_general": "The crystal is relaxed with density functional theory in VASP, a plane-wave PAW code, using BEEF-vdW, a nonlocal van der Waals functional that was trained on molecules, solids and surfaces, with spin. DFT starts from a learned potential's guess (PET-MAD or PET-OMat) where that lies near the starting structure, and from the starting structure too where the guess goes far. A few collinear magnetic orders are tried wherever a moment survives, and the relaxation keeps the starting symmetry unless such an order lowers it. All this is at 0 K, for perfectly ordered crystals, without zero-point energy, spin–orbit coupling or a Hubbard U. VASP gives the energies, forces and stresses, and our own optimiser moves the atoms and the cell, with the stress corrected for the finite cutoff."}, "values": {"volume_Å3_per_atom": 11.24, "density_g_per_cm3": 7.42, "formation_energy_eV_per_atom": -0.446, "band_gap_eV": 0.0, "magnetic_order": "ferromagnetic", "net_spin_moment_μB_per_formula_unit": 5.0, "largest_atomic_spin_moment_μB": 2.96}, "structure": {"cell": {"a": 5.644}, "sites": [["Co", "8c", 0.25, 0.25, 0.25], ["Mn", "4a", 0, 0, 0], ["Si", "4b", 0.5, 0.5, 0.5]], "relaxed_in": "BEEF-vdW", "starting_structure": "a calculated one from the Materials Project", "before_relaxation": {"space_group": "Fm-3m", "cell": {"a": 5.585}, "sites": [["Co", "8c", 0.25, 0.25, 0.25], ["Mn", "4a", 0, 0, 0], ["Si", "4b", 0.5, 0.5, 0.5]]}}, "notes_on_the_results": {"notes": ["Relaxed Co₂MnSi: space group Fm-3m, 4 atoms in the primitive cell, 11.24 Å³ per atom, 7.42 g/cm³", "Neighbours: Co has 4 Si at 2.44 Å, 4 Mn at 2.44 Å and 6 Co at 2.82 Å. Mn has 8 Co at 2.44 Å and 6 Si at 2.82 Å. Si has 8 Co at 2.44 Å and 6 Mn at 2.82 Å. The shortest Mn–Mn distance is 3.99 Å and Si–Si 3.99 Å.", "Formation energy: −0.446 eV per atom, from ferromagnetic hcp Co (space group P6_3/mmc), α-Mn (space group I-43m, taken as ferrimagnetic, unlike the real metal) and Si (space group Fd-3m).", "Magnetism: ferromagnetic, with a net moment of 5.00 μB per formula unit (μ₀M = 1.296 T). The moments within atomic spheres, whose radii are about 0.4 of each atom's shortest bond and so grow with it, are Co 1.07, Mn 2.96, Si −0.06 μB.", "This is the lowest state found from nine collinear starts. On the structure relaxed from parallel spins, rougher runs with fewer k-points give the states these energies in meV per Co or Mn atom, by the share of pairs that are opposed: parallel, 0; 1/4 of Co–Mn at 2.44 Å and 1/3 of Co–Co at 2.82 Å, +120; 1/4 of Co–Mn at 2.44 Å and half of Co–Co at 2.82 Å (0.8 μB on Co), +149. With each relaxed and with the full k-points, the best other state of this shape lies 149 meV per Co or Mn atom higher. One opposed order ends in a cell of another shape, which differs from this one by a strain of up to 13%, and lies 134 meV per Co or Mn atom above this state. That isn't a coupling of the spins, and isn't counted as one. An order that turns over less often, as with two layers up and two down, or unevenly, as with one spin in four, lies closer to parallel spins, at +120 meV per Co or Mn atom in the rougher runs, but isn't counted as the best other state. The list leaves out further states, from +155 up.", "Band gap (BEEF-vdW): none, so it is a metal. Its electrons could fill whole bands, but these overlap the next by at least 1.78 eV. The density of states at the Fermi level, averaged over about 0.1 eV, is 0.29 per eV per atom. Its spin polarisation is 100%, in favour of the majority spin. It is a half-metal: the minority spin has a gap of 0.88 eV, with the Fermi level 0.25 eV above the gap's lower edge."]}, "run_times": {"this_calculation": ["VASP, BEEF-vdW single point, 12 runs: from 22 s (4 atoms, 5×5×5 k-mesh, spin-polarised, light settings) to 3.7 min (8 atoms, 500 k-points, spin-polarised) on 16 vCPUs, summing to 24 min.", "VASP, BEEF-vdW single point (16 atoms, 128 k-points, spin-polarised, light settings): 6.2 min on 32 vCPUs (AMD EPYC).", "The learned potential PET-OMat, finite-difference Hessian to precondition DFT's relaxation, 7 runs: from 9 s (4 atoms) to 10 s (8 atoms) on 4 vCPUs (AMD EPYC), summing to 69 s.", "VASP, BEEF-vdW relaxation, 7 runs (spin-polarised): from 99 s (4 atoms, 432 k-points, 3 steps) to 21 min (8 atoms, 216 k-points, 8 steps) on 16 vCPUs, summing to 56 min.", "VASP, BEEF-vdW single point with band energies (4 atoms, 13×13×13 k-mesh, bands at 107 k-points, spin-polarised): 2.6 min on 16 vCPUs (Intel Xeon).", "Together these used 25 vCPU-hours."]}}